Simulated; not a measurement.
{"formula": "Ca6RhPd5", "space_group": "Cmmm", "property": "relaxed structure and formation energy", "method": {"name": "r²SCAN", "program": "dft", "known_error": "On alloys and other crystals with few anions or none in our tests, it missed measured formation enthalpies by 0.05 eV per atom and volumes by 1.5% on average. Its competing phases and elements may have used any of our builds. Put on one zero, their energies agreed within 0.13 meV per atom in nine of ten, but about one magnetic run in fifty ended in another state."}, "notes": ["A learned potential took the relaxation's first steps, and DFT finished it. No distortion of lower symmetry was looked for, except any that an order of spins or orbitals brings, so the crystal may be unstable against one.", "The hull is built from a list of measured and predicted phases of these elements, in the same method. Most of those were relaxed by a learned potential and then loosely by DFT, which in a few left the potential's cell as it was.", "In our tests the cohesive energies of 22 transition metals missed by 0.4 eV per atom on average, and a compound carries its elements' errors in proportion.", "The states at the Fermi level are averaged over about 0.1 eV.", "A label such as Ca1 counts that element's sites, in the structure's order.", "The formation energy is relative to fcc Ca, fcc Rh and fcc Pd (ferromagnetic in r²SCAN, unlike the real metal; the moments lower that metal by about 10 meV per Pd atom).", "Our list of phases has no other structure of this formula, so none was compared."], "values": {"formation_energy_eV_per_atom": -0.595, "energy_above_hull_meV_per_atom": 37, "cohesive_energy_eV_per_atom": 3.8, "band_gap_eV": 0.0, "states_at_fermi_level_per_eV_per_atom": 0.34, "unenhanced_sommerfeld_coefficient_mJ_per_K2_per_mol_of_atoms": 0.81, "density_g_per_cm3": 5.73, "volume_Å3_per_atom": 21.13, "magnetic_order": "none", "dimensions_of_bonding": 3, "is_polar": false, "nearest_neighbours_Å": {"Ca–Rh": 2.99, "Ca–Pd": 3.0}, "neighbours": {"Ca1": "6 Pd (2 at 3.01, 2 at 3.03 and 2 at 3.05 Å), 2 Rh at 3.01 Å and 6 Ca (1 at 3.45, 4 at 3.46 and 1 at 3.52 Å)", "Ca2": "1 Rh at 2.99 Å, 7 Pd at 3.00 to 3.03 Å and 6 Ca at 3.46 to 3.52 Å", "Rh": "8 Ca (4 at 2.99 and 4 at 3.01 Å) and 6 Pd (4 at 3.48 and 2 at 3.49 Å)", "Pd1": "8 Ca (4 at 3.00 and 4 at 3.03 Å), 2 Rh at 3.49 Å and 4 Pd at 3.50 Å", "Pd2": "8 Ca (6 at 3.01 and 2 at 3.03 Å), 4 Pd (2 at 3.48 and 2 at 3.49 Å) and 2 Rh at 3.48 Å", "Pd3": "8 Ca (6 at 3.02 and 2 at 3.05 Å) and 6 Pd (2 at 3.45, 2 at 3.49 and 2 at 3.50 Å)"}, "lowest_mixture_of_other_formulas": [{"formula": "CaPd", "space_group": "Cmcm", "share_of_atoms": 0.667, "formation_energy_eV_per_atom": -0.67, "structure_is_by_analogy": true}, {"formula": "Ca3Pd2", "space_group": "R-3", "share_of_atoms": 0.208, "formation_energy_eV_per_atom": -0.621, "structure_is_from": "the Materials Project"}, {"formula": "CaRh2", "space_group": "P6_3/mmc", "share_of_atoms": 0.125, "formation_energy_eV_per_atom": -0.448, "structure_is_by_analogy": true}], "energy_above_that_mixture_meV_per_atom": 37}, "structure": {"cell": {"a": 4.925, "b": 14.769, "c": 6.972}, "sites": [["Ca", "4k", 0, 0, 0.2472], ["Ca", "8n", 0, 0.3353, 0.2489], ["Rh", "2b", 0.5, 0, 0], ["Pd", "2c", 0.5, 0, 0.5], ["Pd", "4i", 0, 0.1667, 0], ["Pd", "4j", 0, 0.1682, 0.5]], "relaxed_in": "r²SCAN", "before_relaxation": {"source": "a calculated one from the Alexandria database", "space_group": "Cmmm", "cell": {"a": 5.028, "b": 15.082, "c": 6.838}, "sites": [["Ca", "4k", 0, 0, 0.2466], ["Ca", "8n", 0, 0.3355, 0.2481], ["Rh", "2b", 0.5, 0, 0], ["Pd", "2c", 0.5, 0, 0.5], ["Pd", "4i", 0, 0.167, 0], ["Pd", "4j", 0, 0.1683, 0.5]]}}, "notes_on_the_results": {"notes": ["No lower state came from starting with parallel or opposed spins."]}, "run_times": {"relaxation_and_ground_state": ["The learned potential PET-MAD, first guess at the structure, which DFT may not use (12 atoms): 14 s on 4 vCPUs (AMD EPYC).", "r²SCAN single point, 7 runs (12 atoms): from 14 s (160 k-points, light settings) to 31 s (144 k-points, spin-polarised, light settings) on 4 vCPUs (AMD EPYC), summing to 2.5 min.", "r²SCAN single point, 5 runs: from 11 s (12 atoms, 360 k-points) to 39 s (24 atoms, 96 k-points, spin-polarised, light settings) on 16 vCPUs (AMD EPYC), summing to 2.0 min.", "r²SCAN relaxation (12 atoms, 144 k-points, 5 steps): 12 s on 16 vCPUs (AMD EPYC).", "r²SCAN single point with band energies (12 atoms, 200 k-points, bands at 190 k-points): 14 s on 16 vCPUs (AMD EPYC).", "Together these used 50 vCPU-minutes."]}}